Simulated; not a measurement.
{"property": "core-level binding energies and their shifts (XPS)", "surface": "Si(100)-(2×1), with one H on each dimer atom", "species": "What this step leaves on the surface.", "step": "Ligand exchange on a hydrogen-ended face, on Si(100)-(2×1), with one H on each dimer atom: V(NMe₂)₄ binds at Si–H and loses NMe₂ as HNMe₂", "equation": "Si–H* + V(NMe₂)₄ → Si–V(NMe₂)₃* + HNMe₂", "notation": "A star marks what is bound to the surface. NMe₂ is dimethylamido.", "molecules": ["V(NMe₂)₄, tetrakis(dimethylamido)vanadium", "HNMe₂, dimethylamine"], "structure_from": "r²SCAN+rVV10 in our DFT code relaxed it, after a search with a learned potential. In that functional the step's energy is -0.16 eV, where a negative one is downhill. That doesn't show that the step occurs, and the product may have lower forms.", "series": ["Core levels after a step on several surfaces: V(NMe₂)₄ binds at X–H and loses NMe₂ as HNMe₂, changing the surface", "Core levels after a step on Si(100)-(2×1), with one H on each dimer atom: M(NMe₂)₄ binds at Si–H and loses NMe₂ as HNMe₂, changing the central atom M", "Core levels after a step on Si(100)-(2×1), with one H on each dimer atom: VL₄ binds at Si–H and loses L as HL, changing the ligand L"], "slab": "The slab was cut from the bulk crystal, with 7 atomic layers and an H-capped back. The lowest 2 layers and their H are held. Here its cell has 56 Si, 41 H, V, 6 C and 3 N in all, on 1.18 nm², which makes 0.85 of the added species per nm². This is the flat monohydride, whereas a wafer that was last cleaned in HF is rougher and richer in H.", "definition": "A binding energy is the energy that takes one electron out of that atom's core shell, with the other electrons relaxed and the nuclei held, as in the main line of an X-ray photoelectron spectrum (XPS). It counts from the clean face's vacuum level, with the substrate's own lines held where they are on the clean face, as spectra are aligned in practice. A measured spectrum counts from the sample's Fermi level, and so lies several eV lower, so it's the distances between the lines here, the substrate's included, that compare with one. A shift is this line less the other, so that a positive one is a higher binding energy. Its initial-state part is the change in the depth of the shell's Kohn–Sham level without a hole, and its final-state part is the rest, which is negative where the hole is better screened. Satellites, multiplets and vibrations are left out.", "method": "Plane-wave PAW DFT in VASP 6.6.1, in r²SCAN, HSE06 and PBEsol, all on that one structure, with a cutoff of 450 eV, real-space projectors, Gaussian smearing of 0.05 eV, a shifted 2×2 mesh, and the Coulomb kernel cut off across the vacuum. The PAW files are Si_GW, H, V_sv, C and N_GW. Each energy is the difference of two self-consistent total energies, with and without the hole (ΔSCF). The hole is spherical and has no spin, and the rest of the core is frozen. The runs are spin-polarised, with the total moment held at 1 μB. The electron leaves the slab. Our own classical correction turns the thin slab, with a hole in every cell, into a thick solid with one hole. It treats the hole as a charge in a layered dielectric (after Komsa and Pasquarello, Phys. Rev. Lett. 110, 095505, 2013), whose permittivity is the slab's own answer to a field in r²SCAN. With a hole the bands' fillings are held, with few or no empty bands, so VASP's warnings of too few bands and of their order are expected. The energy is minimised until a step gains under 3 meV, or for at most 21 steps (twice, if those still gain over 30), in PBEsol from the ground state's orbitals, and then in each other functional from the last one's. That aims at the state which grows out of the ground state, though where the hole pulls an empty level down, electrons can drift into it. HSE06 took one point of that mesh, plus r²SCAN's change from there to the whole mesh. Charges are Bader's, from critic2, and count the hole's own. They're only a rough guide to a shift, since a hole makes its atom's basin swell, and the border between two atoms of one element moves easily. So a species' gain of Bader electrons overstates what the hole draws from the slab, most of all where its atom is bonded to the surface. A bond here is a distance within about 0.4 Å of the sum of two covalent radii.", "scale": "The calculation gives only differences, so each functional is made to match one measured line of each element, which no shift depends on: V 2p3/2 at 512.1 eV from the Fermi level in vanadium (as given by the X-Ray Data Booklet), with HSE06 made to match r²SCAN on VOCl3 gas instead; N 1s at 405.52 eV in NH3 gas (as given by Jana and Herbert, 2023); C 1s at 290.84 eV in CH4 gas (as given by Wang and Chong, 2025); Si 2p3/2 at 107.1 eV in SiH4 gas (our estimate from the 107.3 eV that Ozaki et al., 2016 give for Si 2p, which we take for the doublet's centre). ", "known_errors": "Our lab check was on bare and ended faces of Si, Ge, diamond and SiC, small organic molecules on Si and Ge, and bare III–V faces. r²SCAN missed 31 measured shifts between two lines of one element in one sample by 0.12 eV on average, or 25% of their mean size (HSE06 by 0.12 eV and PBEsol by 0.14 eV), and by 0.6 at most, and had the right sign in 24 of the 25 of 0.2 eV or more. It missed 6 distances between lines of unlike elements by 0.17 eV on average, or 0.06% (HSE06 by 0.16 eV and PBEsol by 0.24 eV), and by 0.3 at most. In a change of those from one species or surface to another it missed by 0.23 eV, or 25% of the changes' mean size. That met our own marks. It had no case like this one, with such a species on this sort of substrate, so these values' errors may be larger. A transition metal's own line in a compound is less sure: r²SCAN missed 6 measured shifts of Ti, Cr, Fe and Co between gases by 0.45 eV on average, or 18% (HSE06 by 0.30 eV). The scale of V is set in a metallic crystal, and carries over to other materials less well. On such scales r²SCAN's binding energies of gases were off from measurements by -0.1 to +0.1 eV for Sn, -1.2 to -0.3 eV for Ti, -1.1 to -0.3 eV for Cr, +0.3 to +0.4 eV for Fe and +0.2 to +0.9 eV for Co (at most 0.3%), and no other element was tested. A distance between such a line and another element's has that error too, and shifts between like compounds should be surer. On the molecules by which we chose the PAW files, r²SCAN's shifts differed on average from those of all-electron PySCF, whose whole core relaxes, by 0.21 eV for V (5%; 2 molecules; 0.01 eV in the final-state part alone), 0.04 eV for N (1%; 8 molecules; 0.02 eV in the final-state part alone), 0.05 eV for C (1%; 10 molecules; 0.03 eV in the final-state part alone) and 0.18 eV for Si (7%; 6 molecules; 0.11 eV in the final-state part alone). In tests on a few insulators and semiconductors, a line moved by 0.03 eV on average and 0.16 at most with the holes twice as far apart, at the same coverage (21 holes, in PBEsol); by 0.03 eV on average and 0.10 at most with a thicker slab (9 holes, in PBEsol); by 0.01 eV on average and 0.08 at most with a finer k-mesh (15 holes, in PBEsol); by 0.03 eV on average and 0.13 at most with a cutoff of 600 eV and exact projectors (9 holes, in r²SCAN). No shift of a surface species from a free molecule was checked against measurements, and such a one also has the error of the face's vacuum level. The lines are for this coverage, and include the field of the species in the other cells. In three PBEsol tests outside metals, a quarter of the coverage moved a line by 0.14 to 0.37 eV, or 14 to 27% of the species' change to the vacuum level. A line also depends on its structure: bonds 0.02 Å shorter moved one molecule's Hf 4f by 0.22 eV.", "substrate": {"about": "Its own lines are of a hole on one atom near the clean slab's middle, which is only 4 Å under its outermost atoms, moved by their initial-state shifts to the mean of that element's atoms there.", "binding_energy_eV": {"Si 2p3/2": {"r²SCAN": 103.85, "HSE06": 103.91, "PBEsol": 103.99}}, "standard_deviation_of_those_atoms'_levels_in_r²SCAN_eV": {"Si": 0.17}, "electronic_permittivity_in_the_slab's_middle_in_r²SCAN": 11.4, "change_of_the_vacuum_level_from_the_clean_face's_in_r²SCAN_eV": -0.91}, "lines": [{"line": "V 2p3/2", "atom": "V1", "which_is": "V in C6H18N3V, bonded to 3 N, and to Si of the surface", "atoms_like_it_with_itself": 1, "bond_lengths_ang": {"N": [1.83, 1.85, 1.85], "surface Si": [2.55]}, "height_over_the_clean_face's_outermost_heavy_atom_ang": 2.6, "doubt": "The atom has a moment, so its measured line is split by the hole's spin, and this is only about the mean of those parts.", "binding_energy_eV": {"r²SCAN": 518.43, "HSE06": 517.96, "PBEsol": 518.27}, "shifts": [{"from": "free VOCl3's V bonded to O and 3 Cl", "eV": {"r²SCAN": -6.0, "HSE06": -6.47, "PBEsol": -5.65}, "initial-state_part_in_r²SCAN_eV": -3.64, "final-state_part_in_r²SCAN_eV": -2.36}], "in_r²SCAN": {"bader_charge_without_and_with_the_hole_e": [1.65, 1.33], "species'_gain_of_bader_electrons_with_the_hole": 0.52, "moment_without_and_with_the_hole_muB": [1.11, 1.84], "correction_for_the_hole's_images_already_included_eV": 2.94}}, {"line": "N 1s", "atom": "N2", "which_is": "N in C6H18N3V, bonded to 2 C and V", "atoms_like_it_with_itself": 3, "bond_lengths_ang": {"C": [1.44, 1.45], "V": [1.85]}, "height_over_the_clean_face's_outermost_heavy_atom_ang": 3.1, "binding_energy_eV": {"r²SCAN": 402.65, "HSE06": 402.63, "PBEsol": 402.83}, "shifts": [{"from": "free NH3's N bonded to 3 H", "eV": {"r²SCAN": -2.87, "HSE06": -2.89, "PBEsol": -2.69}, "initial-state_part_in_r²SCAN_eV": 0.97, "final-state_part_in_r²SCAN_eV": -3.84}], "in_r²SCAN": {"bader_charge_without_and_with_the_hole_e": [-1.24, -1.18], "species'_gain_of_bader_electrons_with_the_hole": 0.27, "range_of_the_like_atoms'_initial-state_shifts_from_this_one_eV": [-0.01, 0.34], "correction_for_the_hole's_images_already_included_eV": 3.05}}, {"line": "C 1s", "atom": "C3", "which_is": "C in C6H18N3V, bonded to 3 H and N", "atoms_like_it_with_itself": 6, "bond_lengths_ang": {"H": [1.09, 1.1, 1.1], "N": [1.44]}, "height_over_the_clean_face's_outermost_heavy_atom_ang": 4.3, "binding_energy_eV": {"r²SCAN": 290.61, "HSE06": 290.6, "PBEsol": 290.57}, "shifts": [{"from": "free CH4's C bonded to 4 H", "eV": {"r²SCAN": -0.23, "HSE06": -0.24, "PBEsol": -0.27}, "initial-state_part_in_r²SCAN_eV": 1.87, "final-state_part_in_r²SCAN_eV": -2.1}], "in_r²SCAN": {"bader_charge_without_and_with_the_hole_e": [0.43, -0.74], "species'_gain_of_bader_electrons_with_the_hole": 0.23, "range_of_the_like_atoms'_initial-state_shifts_from_this_one_eV": [-0.08, 0.05], "correction_for_the_hole's_images_already_included_eV": 3.28}}, {"line": "Si 2p3/2", "atom": "Si4", "which_is": "surface Si bonded to 3 Si, and to V of the species", "atoms_like_it_with_itself": 1, "bond_lengths_ang": {"Si": [2.37, 2.38, 2.41], "species V": [2.55]}, "height_over_the_clean_face's_outermost_heavy_atom_ang": 0.1, "binding_energy_eV": {"r²SCAN": 103.47, "HSE06": 103.57, "PBEsol": 103.66}, "shifts": [{"from": "the substrate's own line", "eV": {"r²SCAN": -0.38, "HSE06": -0.35, "PBEsol": -0.33}, "initial-state_part_in_r²SCAN_eV": -0.4, "final-state_part_in_r²SCAN_eV": 0.02}], "in_r²SCAN": {"bader_charge_without_and_with_the_hole_e": [-0.06, -1.32], "correction_for_the_hole's_images_already_included_eV": 2.63}}], "agreement_of_the_functionals": {"shifts_whose_sign_they_agree_on": 4, "shifts_whose_sign_they_disagree_on": 0, "their_mean_span": "0.28 eV, or 12% of the shifts' mean size"}, "clean_face's_top_atoms'_binding_energies_in_r²SCAN_eV": ["Si bonded to H and 3 Si, 0.0 Å deep: 104.12", "Si bonded to 4 Si, 1.2 Å deep: 103.87"], "structure": {"about": "In Å, with z along the outward normal. The atoms with lines are numbered, and the rest of the species and the slab's nearest atoms follow.", "cell_ang": [[10.872, 0.0, 0.0], [0.0, 10.872, 0.0], [0.0, 0.0, 24.0]], "atoms": ["V1 0.00 0.00 0.00", "N2 0.46 1.74 0.46", "C3 -2.23 -0.96 1.72", "Si4 0.44 -0.44 -2.47", "C 0.79 -2.56 1.09", "N 1.14 -1.17 0.83", "C 2.52 -0.87 1.15", "H 0.89 -2.79 2.16", "H 1.46 -3.23 0.54", "H -0.23 -2.76 0.77", "H 2.76 0.16 0.88", "H 3.20 -1.53 0.61", "H 2.70 -1.00 2.23", "C 0.97 2.23 1.71", "C -0.09 2.79 -0.37", "H 0.21 2.79 2.27", "H 1.31 1.40 2.34", "H 1.83 2.90 1.55", "H -0.85 3.38 0.16", "H -0.54 2.38 -1.27", "H 0.70 3.48 -0.69", "C -2.80 0.11 -0.36", "N -1.74 -0.43 0.47", "H -2.39 0.56 -1.27", "H -3.39 0.87 0.17", "H -3.48 -0.69 -0.69", "H -1.40 -1.29 2.35", "H -2.89 -1.81 1.55", "H -2.80 -0.20 2.28", "H 2.61 -2.60 -1.30", "H 2.82 2.65 -1.20", "H -2.65 -2.82 -1.20", "Si -1.32 -1.35 -3.79", "Si 1.34 1.32 -3.79", "Si 2.14 -2.14 -2.64", "H 5.18 0.20 -1.21", "H 10.66 5.68 -1.21", "H 7.88 3.00 -1.20", "Si 7.54 3.33 -2.61", "Si 6.64 1.51 -3.81", "Si 9.36 4.23 -3.81", "Si 3.14 2.28 -2.61", "Si -2.28 -3.15 -2.61", "Si 4.84 0.58 -2.61", "Si 10.29 6.03 -2.62"]}, "run_times": ["the ground state of a slab in VASP, in PBEsol and then r²SCAN, with its answer to a field (107 atoms): 1,033 s on 16 vCPUs (Intel Xeon).", "the ground state of a slab in VASP, in PBEsol and then r²SCAN and then HSE06 (107 atoms): 1,320 s on 16 vCPUs (Intel Xeon).", "a core hole of a slab in VASP, in PBEsol and then r²SCAN, 4 runs (107 atoms): 459 to 882 s each on 16 vCPUs (AMD EPYC, Intel Xeon).", "a core hole of a slab in VASP, in PBEsol and then r²SCAN and then HSE06, 4 runs (107 atoms): 865 to 1,495 s each on 16 vCPUs (AMD EPYC)."]}